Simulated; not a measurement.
{"formula": "TiOCl", "space_group": "Pmmn", "property": "the elastic constants, and the bulk, shear and Young's moduli", "method": {"name": "small strains, starting from the crystal as relaxed in r²SCAN+D4", "program": "our DFT code", "run_in": "r²SCAN+D4", "as_run": ["Our DFT code strained the relaxed crystal, in r²SCAN+D4."], "by_quantity": ["bulk modulus: r²SCAN+D4, Hill's mean"], "in_general": "The cell is strained slightly along each independent direction, its atoms are relaxed, and the elastic constants are read from the stresses, in the ground state's own method and magnetic order. The moduli are Hill's means for a dense polycrystal at 0 K. They say how a perfect crystal gives at first, and nothing of when it yields or breaks. Our DFT code, VASP or ABINIT gives the forces and stresses, and our own scripts fit the constants to them. Outside our DFT code they also relax the atoms, and they correct VASP's stress for its cutoff."}, "notes": ["Our DFT code strained the relaxed crystal, in r²SCAN+D4."], "caution": "Some of these results are doubtful; see the notes after them.", "structure": {"origin_choice": 2, "cell": {"a": 3.365, "b": 3.763, "c": 8.106}, "sites": [["Ti", "2a", 0.25, 0.25, 0.1192], ["O", "2b", 0.25, 0.75, 0.0564], ["Cl", "2b", 0.25, 0.75, 0.6699]], "relaxed_in": "r²SCAN+D4", "starting_structure": "a measured one from the Crystallography Open Database"}, "values": {"bulk_modulus_in_GPa": 37, "shear_modulus_in_GPa": 25, "Young's_modulus_in_GPa": 61}, "notes_on_the_results": {"notes": ["Elastic constants in GPa (atoms relaxed under strains of about 1%, x along a and y in the plane of a and b, averaged over magnetic domains): C₁₁ = 83.6, C₁₂ = 27.0, C₁₃ = 15.3, C₂₂ = 218, C₂₃ = 13.1, C₃₃ = 27.2, C₄₄ = 10.3, C₅₅ = 12.8, C₆₆ = 49.9.", "A polycrystal, by Hill's mean: bulk modulus 36.9 GPa, shear modulus 25.1 GPa, Young's modulus 61.3 GPa, Poisson's ratio 0.22. The crystal is so anisotropic that the mean is only a rough guide, since Reuss's and Voigt's bounds put the bulk modulus between 24.9 and 48.8 GPa and the shear modulus between 17.3 and 32.8 GPa.", "A scan of these strained cells with the program dftd4 found no sharp step in D4."]}, "run_times": {"this_calculation": ["Our DFT code, r²SCAN+D4 relaxation in a fixed cell for the elastic constants, 9 runs (12 atoms, 1,152 k-points, spin-polarised): from 81 s (4 steps) to 7.5 min (5 steps) on 16 vCPUs, summing to 26 min.", "Our DFT code, r²SCAN+D4 single point for the elastic constants (12 atoms, 1,152 k-points, spin-polarised): 34 s on 16 vCPUs (AMD EPYC).", "dftd4, D4 dispersion coefficients under strain (12 atoms): 1 s on 4 vCPUs (Intel Xeon).", "Together these used 7.1 vCPU-hours."]}}